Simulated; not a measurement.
{"formula": "Sc2IrAuGa4", "space_group": "Amm2", "property": "Mössbauer parameters", "of": {"nucleus": "197Au"}, "method": {"name": "r²SCAN", "program": "dft", "known_error": "Those of linear gold(I) were 11 to 38% too small, and those of square-planar gold(III) up to 1.9 mm/s off, most of all where the measured one is near zero."}, "notes": ["Spin–orbit coupling is left out, which can move the gradients at and beside Ir and Au. In our tests it moved some heavy elements' by next to nothing, and Bi's in Bi₂Se₃ by over half.", "The line was fitted to shifts from −1.47 to +2.45 mm/s, so one outside that range may be further off."], "structure": {"cell": {"a": 6.588, "b": 4.231, "c": 9.805}, "sites": [["Sc", "2a", 0, 0, 0], ["Sc", "2b", 0.5, 0, 0.1678], ["Ir", "2a", 0, 0, 0.2858], ["Au", "2b", 0.5, 0, 0.8789], ["Ga", "4c", 0.1958, 0, 0.7093], ["Ga", "4c", 0.2936, 0, 0.4536]], "relaxed_in": "r²SCAN", "starting_structure": "a calculated one from the Open Quantum Materials Database"}, "values": {"sites": {"Au": {"isomer_shift_mm_per_s": null, "quadrupole_splitting_mm_per_s": 1.8, "Vzz_1e21_V_per_m2": 16.6, "asymmetry": 0.38, "Vzz_axis": "along a"}}}, "ground_state": {"method": "r²SCAN", "program": "dft", "energy_above_hull_meV_per_atom": 20, "magnetic_order": "none"}, "notes_on_the_results": {"notes": ["The parameters are for atoms at rest. Velocities are for the γ ray of 77.3 keV. The splitting has the sign of eQVzz, for the ground level's tabulated quadrupole moment Q of +547 mb (Stone, IAEA, INDC(NDS)-0833, 2021).", "At Au the isomer shift comes out as +4.65 mm/s.", "By Löwdin's projections in the DFT code, Au's d orbitals hold 9.49 electrons, and dxy + dx²−y² − (dxz + dyz)/2 − dz² is 0.00, with z along the axis of Vzz. These counts move charge from anions to cations, so they compare only between sites with like neighbours, and to about 0.03 electron. A positive imbalance makes Vzz more positive, but uneven p orbitals, which aren't counted, often outweigh it.", "The isomer shift is against a source in Pt, from the density at the nucleus by a straight line that is fitted to the measured shifts of 12 sites. It misses those by nearly a fifth of their range, so the shift isn't given as a value."]}, "run_times": {"this_property": ["r²SCAN single point with electric field gradients (8 atoms, 3,000 k-points): 72 s on 4 vCPUs (Intel Xeon).", "r²SCAN single point with electric field gradients on a coarser k-mesh as a check (8 atoms, 1,350 k-points): 2.1 min on 4 vCPUs (Intel Xeon).", "r²SCAN single point (8 atoms, 648 k-points): 50 s on 4 vCPUs (AMD EPYC).", "Together these used 17 vCPU-minutes."]}}